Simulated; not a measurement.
{"material": "amorphous SiO₂/largely crystalline HfO₂ with an oxide layer of 50% B and 50% Y", "family": "dipole layers between amorphous silica and largely crystalline hafnia", "design": {"dopant": "B", "codopant": "Y", "share": 50}, "added_cations_1e14_per_cm2": {"B": 3.63, "Y": 3.63}, "method": "Learned potentials made this structure. NEP89 quenched the two films, and PET-MAD relaxed them, and then, with every mass set to 25 u, melted the middle of the stack at 5000 K, held it at 3200 K for 4.5 ps, cooled it to 1400 K in 9 ps and then to 100 K, and relaxed it. r²SCAN at 500 eV (PAW, Γ point, dipole correction) then relaxed it for up to 12 steps, towards 0.12 eV/Å. Atoms tagged 0 stayed where the potentials put them, and those tagged 2 moved as one body. The undoped stacks' and crystalline oxides' values were calculated beforehand in the DFT code, with the same PAW files. A threshold shift is the vacuum step of a blank, which is the same stack with a layer of HfO₂, less this stack's.", "check_against_measurements": "This method missed its check: for six elements, differences between mean shifts were 0.32 V off, where 0.25 was allowed and predicting no change gives 0.44. That supports a large change's direction, and not its size. The other quantities are unchecked. No measured shift was compared for B. Measured with Y alone, in other stacks: −0.14 V for 0.1 nm of its oxide, and −0.22 V for 0.7 nm (Zheng et al., IEEE Transactions on Electron Devices, 2022).", "limits": "There is no silicon channel, gate metal or fixed charge, and the layer was put at the interface by hand. The potentials have no explicit long-range electrostatics. PET-MAD's energies favour large dipoles more than r²SCAN's do, so it probably exaggerates differences between layers. The slab's free faces can set its gap. The melt's height is fixed by an assumed volume for each oxide, which the added thickness mostly repeats.", "note": "This is one small glass. Its step scatters from glass to glass by 0.6 to 1.2 V, depending on the layer, so only the mean of many is a prediction. A state's shares are as the DFT code divides it among the atoms, and another division would give other shares.", "zero_of_the_shifts": "The blank only adds HfO₂ to HfO₂, which should shift nothing, yet its vacuum step lies 0.26 ± 0.05 V from that of the stack with no layer, for an unknown cause. So the zero of these shifts is unsure by about that much, and those from the blank were mostly more negative than the measured ones. This layer's mean shift is negative from the blank and positive from the stack with no layer, so the calculation doesn't show which way it moves a threshold.", "threshold_shift_of_all_cells_V": {"mean": -0.194, "standard_error": 0.08, "cells": 128, "mean_from_the_stack_with_no_layer": 0.071}, "r2SCAN": {"vacuum_step_hafnia_less_silica_eV": -1.584, "slab_gap_eV": 4.313, "highest_filled_state_shares": {"O": 0.96, "Si": 0.03, "Hf": 0.0, "Y": 0.0, "B": 0.0}, "lowest_empty_state_shares": {"O": 0.39, "Si": 0.0, "Hf": 0.61, "Y": 0.0, "B": 0.0}, "threshold_shift_V": -0.207, "largest_force_left_eV_per_angstrom": 0.102, "dopants": {"B": {"effective_coordination_number": 2.96, "oxygen_bond_angstrom": 1.373, "share_of_its_oxygens_on_Si": 0.09, "share_of_its_oxygens_on_Hf": 0.73}, "Y": {"effective_coordination_number": 5.35, "oxygen_bond_angstrom": 2.252, "share_of_its_oxygens_on_Si": 0.68, "share_of_its_oxygens_on_Hf": 0.47}}, "Si_O_Si_bridges": 42, "oxygens_on_one_Si": 12, "O_O_bonds": 0}, "structure_from_the_learned_potentials": {"cell_angstrom": [10.5, 10.5, 29.0], "elements": "O O Si O Si O Si O O O O Si O Si O O Si O O O O O O Si O O O O Si O O O Si Si Si O O Si O O Si O Si O O Si Si O O Si O Si Si O Si Si O O O O O O O O O O O Si O O Si Si Hf O O Hf O Hf Hf O O O O O O Hf O Hf O O O O O Hf Hf O Hf Hf O O Hf Hf O O Hf Hf Hf O O Hf O Hf O O O O O O Hf Hf O O O Hf O Hf O O O O O O O O O O O O Hf O O O Hf Hf O O Y O O B Y O B O O B B Y Y O O O O O", "tags": "11100011000100101010111111001111011110100100110001010000101110011011010122222211221222221121222212211121121121211122221212121121112111112112112111111111111111111111", "positions_angstrom": [[6.894, 2.876, 10.569], [9.533, 3.863, 13.09], [0.105, 4.747, 12.318], [10.055, 2.446, 9.039], [4.059, 4.326, 6.089], [10.076, 6.903, 7.88], [0.38, 6.812, 14.249], [7.946, 1.256, 12.223], [9.13, 8.247, 6.002], [6.52, 6.773, 7.844], [8.006, 0.011, 5.934], [3.61, 8.016, 10.098], [5.602, 4.932, 6.023], [1.937, 6.441, 5.781], [2.014, 7.616, 9.609], [5.473, 0.71, 6.671], [2.774, 5.325, 13.717], [7.048, 4.171, 8.076], [6.213, 6.6, 12.404], [9.766, 10.467, 7.787], [9.214, 0.276, 10.211], [5.119, 8.059, 9.425], [3.435, 9.51, 10.729], [4.045, 10.399, 11.929], [4.824, 2.915, 9.091], [10.224, 6.359, 12.713], [3.003, 5.303, 5.243], [2.064, 6.485, 7.406], [9.074, 0.19, 11.796], [4.135, 5.092, 12.874], [2.041, 3.329, 9.311], [1.998, 6.768, 14.022], [3.913, 1.186, 6.515], [4.966, 5.899, 11.703], [6.121, 3.821, 9.48], [10.197, 8.165, 14.775], [1.612, 4.542, 12.885], [9.46, 9.825, 6.297], [5.551, 5.062, 10.387], [7.665, 1.368, 8.129], [1.809, 9.397, 6.038], [7.852, 7.724, 10.035], [6.841, 5.403, 7.02], [6.835, 9.361, 8.047], [8.566, 9.315, 12.456], [0.635, 3.105, 10.066], [6.793, 7.977, 8.902], [0.389, 10.054, 5.513], [3.007, 0.001, 5.806], [6.085, 1.874, 14.711], [3.948, 2.685, 5.797], [3.348, 3.0, 8.448], [1.074, 7.456, 8.241], [0.328, 6.162, 5.476], [9.141, 1.09, 8.803], [9.542, 6.713, 6.354], [6.754, 0.368, 14.712], [3.537, 4.511, 7.57], [5.282, 0.869, 11.403], [6.064, 2.564, 13.212], [0.085, 4.519, 10.698], [3.166, 1.264, 7.961], [1.465, 8.93, 7.601], [0.941, 2.188, 11.347], [3.772, 6.874, 11.229], [2.218, 7.992, 5.276], [0.735, 3.568, 16.71], [6.499, 1.886, 11.81], [8.254, 5.712, 6.241], [2.748, 0.716, 12.513], [6.946, 0.243, 7.177], [1.281, 1.382, 12.71], [9.832, 8.769, 23.32], [2.829, 2.271, 21.751], [8.078, 4.675, 23.746], [8.081, 0.861, 22.231], [9.827, 2.274, 21.748], [4.58, 0.861, 22.234], [2.865, 2.386, 19.637], [7.135, 6.924, 17.61], [2.829, 7.519, 21.735], [1.081, 9.913, 23.752], [8.152, 6.082, 20.002], [8.084, 9.918, 23.752], [9.831, 4.992, 21.932], [6.331, 8.77, 23.324], [6.329, 10.246, 21.942], [1.082, 6.107, 22.214], [8.089, 1.282, 20.068], [4.66, 7.148, 15.103], [4.577, 9.917, 23.757], [7.468, 8.006, 14.723], [9.836, 7.52, 21.732], [2.831, 3.525, 23.333], [6.33, 3.528, 23.328], [8.078, 2.232, 23.704], [4.472, 0.01, 17.992], [9.829, 3.526, 23.33], [9.832, 10.246, 21.936], [4.667, 9.482, 13.102], [4.287, 5.952, 16.522], [6.042, 2.481, 19.645], [4.582, 2.23, 23.708], [1.23, 3.575, 19.393], [2.983, 7.225, 19.352], [1.081, 0.86, 22.23], [10.024, 2.269, 19.683], [1.089, 6.41, 19.973], [1.08, 7.471, 23.69], [9.818, 7.612, 19.618], [1.081, 4.669, 23.748], [0.698, 5.014, 18.041], [8.477, 9.269, 16.897], [9.4, 4.237, 19.046], [6.331, 4.993, 21.926], [8.083, 7.477, 23.686], [6.326, 2.272, 21.748], [2.832, 4.99, 21.934], [7.773, 10.294, 18.48], [8.081, 6.11, 22.212], [3.152, 1.588, 17.804], [4.582, 4.674, 23.748], [6.256, 1.209, 18.053], [2.83, 8.768, 23.322], [1.098, 1.142, 20.127], [5.558, 8.874, 14.723], [1.076, 2.226, 23.705], [4.622, 6.458, 20.179], [7.082, 4.114, 19.202], [4.415, 3.58, 19.49], [6.332, 7.522, 21.734], [5.9, 9.364, 18.954], [8.144, 8.704, 19.682], [8.001, 4.993, 15.94], [9.572, 1.055, 18.096], [4.551, 7.334, 17.992], [4.584, 7.476, 23.686], [2.504, 5.906, 17.806], [6.292, 7.438, 19.301], [2.83, 10.244, 21.939], [1.034, 10.472, 17.226], [4.49, 1.018, 20.09], [4.581, 6.108, 22.213], [8.542, 7.048, 16.255], [9.928, 1.072, 15.779], [4.723, 9.732, 16.27], [2.649, 2.538, 15.764], [4.616, 1.947, 15.296], [1.287, 2.15, 14.119], [1.388, 9.672, 18.309], [8.13, 7.279, 12.084], [9.933, 6.668, 17.828], [6.891, 4.196, 16.007], [3.063, 4.713, 15.219], [10.432, 0.388, 12.731], [10.348, 0.674, 16.996], [8.194, 4.812, 19.385], [9.629, 3.439, 15.159], [8.845, 9.923, 14.715], [10.287, 5.737, 15.31], [0.442, 9.101, 19.084], [2.712, 9.269, 18.564], [7.173, 2.889, 15.527], [5.684, 4.565, 16.471]]}, "structure_after_r2SCAN": {"cell_angstrom": [10.5, 10.5, 29.0], "elements": "O O Si O Si O Si O O O O Si O Si O O Si O O O O O O Si O O O O Si O O O Si Si Si O O Si O O Si O Si O O Si Si O O Si O Si Si O Si Si O O O O O O O O O O O Si O O Si Si Hf O O Hf O Hf Hf O O O O O O Hf O Hf O O O O O Hf Hf O Hf Hf O O Hf Hf O O Hf Hf Hf O O Hf O Hf O O O O O O Hf Hf O O O Hf O Hf O O O O O O O O O O O O Hf O O O Hf Hf O O Y O O B Y O B O O B B Y Y O O O O O", "tags": "11100011000100101010111111001111011110100100110001010000101110011011010122222211221222221121222212211121121121211122221212121121112111112112112111111111111111111111", "positions_angstrom": [[6.843, 2.851, 10.638], [9.666, 3.728, 12.976], [0.236, 4.642, 12.246], [10.055, 2.446, 9.039], [4.059, 4.326, 6.089], [10.076, 6.903, 7.88], [0.594, 6.594, 14.182], [7.892, 1.108, 12.153], [9.13, 8.247, 6.002], [6.52, 6.773, 7.844], [8.006, 0.011, 5.934], [3.588, 7.973, 10.065], [5.602, 4.932, 6.023], [1.937, 6.441, 5.781], [1.987, 7.586, 9.608], [5.473, 0.71, 6.671], [2.959, 5.12, 13.585], [7.048, 4.171, 8.076], [6.14, 6.862, 12.38], [9.766, 10.467, 7.787], [9.233, 0.24, 10.173], [5.109, 8.051, 9.418], [3.373, 9.454, 10.695], [4.051, 10.311, 11.876], [4.816, 2.987, 9.147], [10.389, 6.24, 12.656], [3.003, 5.303, 5.243], [2.064, 6.485, 7.406], [9.072, 0.1, 11.742], [4.316, 4.959, 12.714], [2.056, 3.327, 9.256], [2.21, 6.549, 13.973], [3.913, 1.186, 6.515], [5.04, 5.949, 11.634], [6.164, 3.826, 9.501], [10.429, 7.924, 14.751], [1.777, 4.409, 12.713], [9.46, 9.825, 6.297], [5.782, 5.155, 10.388], [7.665, 1.368, 8.129], [1.809, 9.397, 6.038], [7.862, 7.693, 10.019], [6.841, 5.403, 7.02], [6.835, 9.361, 8.047], [8.679, 9.164, 12.347], [0.678, 3.063, 10.016], [6.793, 7.977, 8.902], [0.389, 10.054, 5.513], [3.007, 0.001, 5.806], [6.263, 1.463, 14.723], [3.948, 2.685, 5.797], [3.375, 3.005, 8.432], [1.074, 7.456, 8.241], [0.328, 6.162, 5.476], [9.141, 1.09, 8.803], [9.542, 6.713, 6.354], [6.967, 0.003, 14.576], [3.537, 4.511, 7.57], [5.234, 0.794, 11.276], [5.955, 2.227, 13.283], [0.142, 4.477, 10.63], [3.166, 1.264, 7.961], [1.465, 8.93, 7.601], [1.026, 2.088, 11.242], [3.751, 6.787, 11.154], [2.218, 7.992, 5.276], [0.992, 3.25, 16.555], [6.441, 1.76, 11.798], [8.254, 5.712, 6.241], [2.779, 0.622, 12.535], [6.946, 0.243, 7.177], [1.303, 1.295, 12.616], [10.045, 8.473, 23.078], [3.042, 1.976, 21.509], [8.29, 4.38, 23.504], [8.294, 0.566, 21.989], [10.04, 1.978, 21.506], [4.792, 0.566, 21.992], [3.086, 2.052, 19.398], [7.326, 6.597, 17.402], [3.042, 7.224, 21.493], [1.293, 9.618, 23.51], [8.392, 5.789, 19.772], [8.296, 9.622, 23.51], [10.044, 4.696, 21.69], [6.544, 8.475, 23.082], [6.542, 9.951, 21.7], [1.295, 5.812, 21.972], [8.302, 0.974, 19.847], [4.848, 6.722, 14.872], [4.79, 9.621, 23.515], [7.729, 7.639, 14.466], [10.048, 7.224, 21.49], [3.044, 3.229, 23.091], [6.543, 3.232, 23.086], [8.291, 1.936, 23.462], [4.766, -0.152, 17.464], [10.042, 3.23, 23.088], [10.045, 9.95, 21.694], [4.715, 9.384, 13.002], [4.512, 5.608, 16.359], [6.25, 2.19, 19.408], [4.795, 1.934, 23.466], [1.454, 3.277, 19.208], [3.177, 6.997, 19.088], [1.293, 0.565, 21.988], [10.25, 1.977, 19.454], [1.296, 6.086, 19.748], [1.293, 7.176, 23.448], [10.046, 7.333, 19.39], [1.294, 4.374, 23.506], [0.927, 4.73, 17.866], [8.685, 8.941, 16.721], [9.618, 3.936, 18.795], [6.543, 4.697, 21.684], [8.296, 7.182, 23.444], [6.538, 1.977, 21.506], [3.045, 4.694, 21.692], [7.979, 10.003, 18.277], [8.294, 5.815, 21.97], [3.244, 1.27, 17.562], [4.795, 4.378, 23.506], [6.529, 0.961, 17.792], [3.043, 8.473, 23.08], [1.307, 0.829, 19.891], [5.751, 8.399, 14.352], [1.289, 1.931, 23.463], [4.804, 6.224, 19.949], [7.311, 3.815, 19.016], [4.618, 3.269, 19.17], [6.545, 7.227, 21.492], [6.106, 9.106, 18.583], [8.358, 8.42, 19.473], [8.204, 4.659, 15.757], [9.822, 0.723, 17.907], [4.768, 7.014, 17.762], [4.797, 7.181, 23.444], [2.711, 5.638, 17.574], [6.477, 7.196, 19.06], [3.043, 9.949, 21.697], [1.248, 10.122, 16.976], [4.723, 0.742, 19.838], [4.794, 5.813, 21.971], [8.747, 6.714, 16.073], [10.145, 0.772, 15.601], [5.004, 9.194, 15.969], [2.822, 2.253, 15.585], [4.885, 1.381, 15.56], [1.318, 2.099, 14.004], [1.7, 9.356, 18.043], [8.22, 7.131, 12.028], [10.126, 6.357, 17.635], [7.11, 3.842, 15.842], [3.273, 4.377, 15.019], [10.433, 0.342, 12.662], [10.58, 0.347, 16.804], [8.422, 4.524, 19.154], [9.867, 3.129, 15.009], [9.041, 9.636, 14.609], [10.521, 5.451, 15.179], [0.823, 8.708, 18.858], [3.036, 9.03, 18.24], [7.395, 2.524, 15.399], [5.89, 4.196, 16.284]]}, "run_times": ["melt and quench of 2 cells with the learned potential PET-MAD, 64 runs (164 atoms): 2,114 to 5,485 s each on 4 vCPUs (AMD EPYC, Intel Xeon).", "r²SCAN relaxation, 128 runs (164 atoms): 118 to 1,173 s each on 16 vCPUs (AMD EPYC, Intel Xeon).", "HSE06 single point, 4 runs (164 atoms): 602 to 1,145 s each on 16 vCPUs (Intel Xeon)."]}